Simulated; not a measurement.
{"formula": "CaLa2B10O19", "space_group": "C2", "property": "elastic stiffness", "method": {"name": "r²SCAN, from the stresses under strains of about 1% with the atoms relaxed, at 0 K", "program": "dft", "known_error": "In our tests of r²SCAN on semiconductors and insulators without moments, the bulk modulus was typically 6% from the measured one (167 crystals), and the shear modulus 4%, mostly too high (57)."}, "notes": ["The constants are the independent ones, in Voigt's notation, with x along a and y in the plane of a and b.", "The first three moduli are a polycrystal's, as Hill's means of Reuss's and Voigt's bounds, and they give the sound speeds and the Debye temperature. The hydrostatic bulk modulus is a single crystal's, in the limit of zero pressure. The minimum conductivity is Cahill's estimate of what vibrations alone would carry in the same solid fully disordered, at high temperature, and isn't the crystal's.", "An elastically stable crystal can still have unstable vibrations.", "The remaining notes are on the crystal's structure and ground state.", "The gap in r²SCAN is typically 20 to 30% too narrow, by our tests."], "values": {"bulk_modulus_GPa": 116, "shear_modulus_GPa": 59.4, "young_modulus_GPa": 152, "poisson_ratio": 0.28, "elastically_stable": true, "elastic_constants_GPa": {"C11": 217, "C12": 66.8, "C13": 70.4, "C22": 253, "C23": 53.2, "C33": 229, "C44": 24.4, "C55": 59.8, "C66": 79.8, "C15": 17.1, "C25": 14.7, "C35": 29.4, "C46": 3.3}, "density_g_per_cm3": 3.66, "hydrostatic_bulk_modulus_GPa": 113, "bulk_modulus_bounds_GPa": [113, 120], "shear_modulus_bounds_GPa": [52.1, 66.7], "universal_anisotropy_index": 1.5, "bulk_over_shear_modulus": 1.96, "young_moduli_along_x_y_z_GPa": [184, 227, 193], "linear_compressibilities_along_x_y_z_per_TPa": [2.98, 2.67, 3.22], "longitudinal_sound_speed_km_per_s": 7.31, "transverse_sound_speed_km_per_s": 4.03, "mean_sound_speed_km_per_s": 4.49, "debye_temperature_K": 613, "minimum_lattice_thermal_conductivity_W_per_m_K": 1.8}, "measured": ["Measured: density 3.665 g/cm³ (single crystal).", "Measured: density 3.665 g/cm³ (single crystal, calculated from X-ray cell)."], "structure": {"cell": {"a": 11.046, "b": 6.572, "c": 9.118, "beta": 91.44}, "sites": [["Ca", "2a", 0, -0.0035, 0], ["La", "4c", 0.1625, 0.184, 0.6417], ["B", "4c", 0.0384, 0.5083, 0.3383], ["B", "4c", 0.0663, 0.877, 0.3735], ["B", "4c", 0.1151, 0.7452, 0.7706], ["B", "4c", 0.1726, 0.1973, 0.2916], ["B", "4c", 0.2325, 0.2059, 0.0285], ["O", "2b", 0, 0.9503, 0.5], ["O", "4c", 0.0164, 0.8937, 0.7539], ["O", "4c", 0.0708, 0.3088, 0.366], ["O", "4c", 0.0728, 0.5389, 0.7231], ["O", "4c", 0.1104, 0.6629, 0.3872], ["O", "4c", 0.1451, 0.1838, 0.1354], ["O", "4c", 0.1488, 0.7398, 0.9273], ["O", "4c", 0.1772, 0.997, 0.363], ["O", "4c", 0.1943, 0.1853, 0.8886], ["O", "4c", 0.2164, 0.8092, 0.6809]], "relaxed_in": "r²SCAN", "starting_structure": "a measured one from the Crystallography Open Database"}, "ground_state": {"method": "r²SCAN", "program": "dft", "energy_above_hull_meV_per_atom": 0, "magnetic_order": "none"}, "run_times": {"this_property": ["r²SCAN relaxation in a fixed cell for the elastic constants, 9 runs (32 atoms, 64 k-points): from 17 s (3 steps) to 54 s (6 steps) on 16 vCPUs (AMD EPYC), summing to 5.8 min."]}}